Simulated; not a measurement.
{"formula": "Ba2Sr2Bi2O", "space_group": "I4/mmm", "property": "band gap under pressure", "method": {"name": "r²SCAN+rVV10, from cells of slightly less and more volume with the shape and atoms relaxed, at 0 K", "program": "dft", "known_error": "In our tests of r²SCAN on nine mostly stiff crystals without moments, the gap's dE/d ln V was on average 1.0 eV from the measured one and its dE/dP 7 meV per GPa, though a soft crystal's error per GPa can be many times that."}, "notes": ["The remaining notes are on the crystal's structure and ground state.", "The ground state's two gaps alone don't show whether spin–orbit coupling has inverted the bands.", "Without spin–orbit coupling, the gap in r²SCAN+rVV10 of a compound of Pb, Bi or Po can be far wider than the real one, as it is in PbTe and Bi₂Te₃.", "With spin–orbit coupling a gap in r²SCAN+rVV10 is usually too narrow, unless the bands are inverted, so it needn't be nearer the real one than the gap without."], "caution": "Some of these results are doubtful; see the notes after them.", "structure": {"cell": {"a": 5.103, "c": 18.11}, "sites": [["Ba", "4e", 0, 0, 0.1662], ["Sr", "4c", 0, 0.5, 0], ["Bi", "4e", 0, 0, 0.3664], ["O", "2a", 0, 0, 0]], "relaxed_in": "r²SCAN+rVV10", "starting_structure": "a calculated one, made by putting other elements into a structure from the Materials Project or the Crystallography Open Database and relaxing it with the learned potential PET-OMat"}, "values": {"gap_slope_with_pressure_meV_per_GPa": -50.6, "gap_slope_with_log_volume_eV": 2.03, "least_direct_gap_slope_with_log_volume_eV": 2.03, "hydrostatic_bulk_modulus_GPa": 40.1}, "ground_state": {"method": "r²SCAN+rVV10", "program": "dft", "energy_above_hull_meV_per_atom": 0, "band_gap_eV": 0.76, "band_gap_with_spin_orbit_eV": 0.22, "magnetic_order": "none"}, "notes_on_the_results": {"notes": ["With 2% less and more volume (steps of 0.02 in ln V), and the shape and atoms relaxed, the pressure changes by +0.84 and −0.76 GPa, which is a bulk modulus of 40.1 GPa. Each 1% of volume changes a by 0.30% and c by 0.40%.", "The r²SCAN+rVV10 gap changes by −42 meV when squeezed and by +40 meV when stretched, so dE/d ln V is 2.03 eV and dE/dP is −50.6 meV per GPa.", "The gap stays direct, so the least direct gap has nearly the same slope.", "Spin–orbit coupling more than halves the gap in r²SCAN+rVV10, so these values, which leave it out, may be far off."]}, "run_times": {"this_property": ["r²SCAN+rVV10 relaxation in a fixed cell, 5 runs (7 atoms, 200 k-points): from 7 s (2 steps) to 11 s (4 steps) on 16 vCPUs (AMD EPYC), summing to 43 s.", "r²SCAN+rVV10 single point with band energies, 3 runs (7 atoms, 100 k-points, bands at 17 k-points): 9 to 10 s each on 4 vCPUs (AMD EPYC), summing to 29 s.", "Together these used 13 vCPU-minutes."]}}